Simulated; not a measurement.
{"formula": "C14H8Mn2MoN12", "space_group": "P-1", "property": "orbital make-up of the electronic states", "method": {"name": "r²SCAN+rVV10, with Löwdin's projections of the states", "program": "our DFT code", "known_error": "In our tests on 61 crystals, our DFT code and VASP agreed within 0.05 eV on a centre and 1 point on a share nine times in ten, but another choice of orbitals often changes a share by 10 to 60% of itself, and typically moves a centre by 0.1 eV, or by 0.3 for an early metal's d and 0.7 for a metal's p."}, "notes": ["Our DFT code projects the states on free atoms' orbitals, made orthogonal by Löwdin's method, and our own script averages over energy, so counts and shares are approximate.", "A shell's centre is the mean energy of the middle 80% of its filled states, over all its element's atoms, and its marks are the means around their 10% and 90% points. Its count includes its share of the bonds, so a formally empty shell has one too.", "Energies are from the valence-band top, and states are counted down to −12 eV. A shell may have gaps between its marks, so its centre is a mean and needn't be a level. Weight in a distant band can pull a mark far out, and the centre too.", "The shares of the highest filled and the lowest empty state are means over any states that are degenerate with them. Those within 0.3 eV can differ, since a flatter band nearby can outweigh that state.", "The rest of the states lies in shells that aren't named, such as most elements' outer s, or in no orbital, as between the atoms. Most metals' empty p shells aren't projected on, so their neighbours' counts and shares take in part of that weight.", "The remaining notes are on the crystal's structure and ground state.", "Without a U, the gap in r²SCAN+rVV10 of a compound with moments on an open d shell can be several times too narrow.", "r²SCAN+rVV10 can choose the wrong magnetic order, or give one to a crystal that really has none."], "caution": "Some of these results are doubtful; see the notes after them.", "values": {"filled_shells": {"Mn 3d": {"electrons_per_atom": 5.2, "centre_eV": -2.25, "lower_mark_eV": -5.4, "upper_mark_eV": -0.7}, "Mo 4d": {"electrons_per_atom": 4.9, "centre_eV": -4.39, "lower_mark_eV": -7.6, "upper_mark_eV": -0.4}, "C 2p": {"electrons_per_atom": 2.5, "centre_eV": -5.18, "lower_mark_eV": -9.2, "upper_mark_eV": -2.0}, "N 2p": {"electrons_per_atom": 3.7, "centre_eV": -4.86, "lower_mark_eV": -9.0, "upper_mark_eV": -2.7}, "H 1s": {"electrons_per_atom": 0.6, "centre_eV": -7.86, "lower_mark_eV": -11.2, "upper_mark_eV": -5.6}}, "shares_within_0.3_eV_of_the_valence_band_top_percent": {"Mn 3d": 54, "N 2p": 20, "Mo 4d": 11, "C 2p": 3, "the rest": 12}, "shares_within_0.3_eV_of_the_conduction_band_bottom_percent": {"C 2p": 27, "N 2p": 24, "Mn 3d": 21, "Mo 4d": 9, "H 1s": 1, "the rest": 18}, "shares_of_the_highest_filled_state_percent": {"Mn 3d": 63, "N 2p": 18, "C 2p": 4, "Mo 4d": 1, "the rest": 14}, "shares_of_the_lowest_empty_state_percent": {"C 2p": 28, "N 2p": 23, "Mn 3d": 20, "Mo 4d": 9, "H 1s": 1, "the rest": 18}}, "structure": {"cell": {"a": 9.714, "b": 9.786, "c": 10.755, "alpha": 95.07, "beta": 104.51, "gamma": 102.31}, "sites": [["Mn", "2i", 0.1151, 0.2334, 0.4726], ["Mn", "2i", 0.3467, 0.7161, 0.1972], ["Mo", "2i", 0.426, 0.7348, 0.7127], ["C", "2i", 0.0124, 0.6205, 0.1955], ["C", "2i", 0.0314, 0.6821, 0.0109], ["C", "2i", 0.0591, 0.97, 0.2492], ["C", "2i", 0.0707, 0.9338, 0.3707], ["C", "2i", 0.127, 0.3986, 0.8819], ["C", "2i", 0.1604, 0.1203, 0.7321], ["C", "2i", 0.2095, 0.772, 0.6761], ["C", "2i", 0.2742, 0.5368, 0.633], ["C", "2i", 0.3569, 0.7321, 0.5064], ["C", "2i", 0.3766, 0.1667, 0.137], ["C", "2i", 0.3995, 0.2502, 0.3738], ["C", "2i", 0.3728, 0.7272, 0.8951], ["C", "2i", 0.4691, 0.9608, 0.7235], ["C", "2i", 0.4789, 0.4373, 0.2321], ["N", "2i", 0.068, 0.1228, 0.6188], ["N", "2i", 0.0873, 0.0645, 0.8131], ["N", "2i", 0.1123, 0.3591, 0.9979], ["N", "2i", 0.0886, 0.7808, 0.6478], ["N", "2i", 0.1107, 0.6707, 0.1275], ["N", "2i", 0.1877, 0.4324, 0.5824], ["N", "2i", 0.2663, 0.1096, 0.0619], ["N", "2i", 0.298, 0.2389, 0.4144], ["N", "2i", 0.3228, 0.7247, 0.394], ["N", "2i", 0.3531, 0.7264, -0.0027], ["N", "2i", 0.4258, 0.5308, 0.2061], ["N", "2i", 0.4964, 0.9162, 0.2616], ["H", "2i", 0.0486, 0.6027, 0.2946], ["H", "2i", 0.0743, 0.7174, 0.9329], ["H", "2i", 0.1406, 0.0146, 0.2026], ["H", "2i", 0.1383, 0.0601, 0.9086], ["H", "2i", 0.1679, 0.939, 0.4478], ["H", "2i", 0.196, 0.3595, 0.0758], ["H", "2i", 0.2326, 0.4368, 0.8661], ["H", "2i", 0.2783, 0.1551, 0.7569]], "relaxed_in": "r²SCAN+rVV10", "starting_structure": "a measured one from the Crystallography Open Database"}, "ground_state": {"method": "r²SCAN+rVV10", "program": "our DFT code", "energy_above_hull_meV_per_atom": 297, "magnetic_order": "antiferromagnetic"}, "notes_on_the_results": {"notes": ["What a shell has below the lowest energy that is counted, as in the 2s bands of N, O and F, is left out, so its count can be short. That limit may run through a band here, so the marks and centres of H 1s may depend on it.", "The remaining notes are on the crystal's structure and ground state.", "The crystal's relaxation moved far from the starting structure."]}, "run_times": {"this_property": ["Our DFT code, r²SCAN+rVV10 single point with density of states (74 atoms, 3×3×3 k-mesh, 6×6×6 k-mesh for the density of states, spin-polarised): 23 min on 16 vCPUs (AMD EPYC)."]}}